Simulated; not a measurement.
{"formula": "TaH", "space_group": "Cccm", "property": "orbital make-up of the electronic states", "method": {"name": "r²SCAN, with Löwdin's projections of the states", "program": "our DFT code", "known_error": "In our tests on 61 crystals, our DFT code and VASP agreed within 0.05 eV on a centre and 1 point on a share nine times in ten, but another choice of orbitals often changes a share by 10 to 60% of itself, and typically moves a centre by 0.1 eV, or by 0.3 for an early metal's d and 0.7 for a metal's p."}, "notes": ["Our DFT code projects the states on free atoms' orbitals, made orthogonal by Löwdin's method, and our own script averages over energy, so counts and shares are approximate.", "A shell's centre is the mean energy of the middle 80% of its filled states, over all its element's atoms, and its marks are the means around their 10% and 90% points. Its count includes its share of the bonds, so a formally empty shell has one too.", "Energies are from the Fermi level, and states are counted down to −12 eV, or −17 for Ta 5d. A shell may have gaps between its marks, so its centre is a mean and needn't be a level. Weight in a distant band can pull a mark far out, and the centre too.", "Densities of states are of both spins, and are converged to about 5%, except beside narrow peaks and in dips. Those at the Fermi level are averaged over about 0.1 eV, so beside a steep edge they take in its tail.", "The rest of the states lies in shells that aren't named, such as most elements' outer s, or in no orbital, as between the atoms. Most metals' empty p shells aren't projected on, so their neighbours' counts and shares take in part of that weight.", "These states are calculated without spin–orbit coupling, which would split Ta 5d."], "values": {"filled_shells": {"Ta 5d": {"electrons_per_atom": 4.1, "centre_eV": -3.05, "lower_mark_eV": -7.6, "upper_mark_eV": -1.0}, "H 1s": {"electrons_per_atom": 1.0, "centre_eV": -8.12, "lower_mark_eV": -10.1, "upper_mark_eV": -5.7}}, "states_at_the_fermi_level_per_eV_per_atom": 0.21, "mean_states_per_eV_per_atom_in_ranges_from_the_fermi_level": {"−1.5 to 0 eV": 0.27, "−0.3 to 0 eV": 0.19, "0 to 0.3 eV": 0.25, "0 to 1.5 eV": 0.37}, "shares_at_the_fermi_level_percent": {"Ta 5d": 91, "H 1s": 1, "the rest": 8}, "states_at_the_fermi_level_per_eV_per_atom_of_its_element": {"Ta 5d": 0.38, "H 1s": 0.002}}, "structure": {"cell": {"a": 3.509, "b": 4.793, "c": 4.851}, "sites": [["Ta", "4e", 0.25, 0.25, 0], ["H", "4a", 0, 0, 0.25]], "relaxed_in": "r²SCAN", "starting_structure": "a calculated one from the Materials Cloud three-dimensional crystals database, as copied in the data set Massive Atomic Diversity"}, "ground_state": {"method": "r²SCAN", "program": "our DFT code", "energy_above_hull_meV_per_atom": 0, "magnetic_order": "none"}, "notes_on_the_results": {"notes": ["Within 1.5 eV of the Fermi level the density of states, per eV and atom and averaged over about 0.1 eV, is highest (0.51) at the upper end of that range. Within 1.5 eV of the Fermi level it is lowest (0.14) at −0.40 eV."]}, "run_times": {"this_property": ["Our DFT code, r²SCAN single point with density of states (4 atoms, 1,352 k-points, 7,406-point k-mesh for the density of states): 18 s on 4 vCPUs (AMD EPYC)."]}}